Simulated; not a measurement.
{"formula": "Ga4SnSe7", "space_group": "Pc", "property": "the gap's shift by zero-point motion and by warming, and its slope", "method": {"name": "the gap with temperature, starting from the crystal as relaxed in r²SCAN+rVV10", "program": "VASP 6.6.1; our DFT code; the learned potential PET-OMAD; the learned potential PET-MAD", "settings": {"functional": "r2SCAN"}, "run_in": "r²SCAN", "by_quantity": ["band gap: r²SCAN+rVV10's gap plus its shift to 300 K, by r²SCAN's harmonic phonons, and in part a learned potential's expansion of a structure that it relaxed and DFT didn't", "slope of the gap with temperature, zero-point shift of the gap: r²SCAN's harmonic phonons, and in part a learned potential's expansion of a structure that it relaxed and DFT didn't"], "in_general": "Second-order perturbation theory (Allen, Heine and Cardona, non-adiabatic) shifts the ground state's band edges by PBEsol's or r²SCAN's harmonic phonons, corrected for long polar waves. Thermal expansion comes from a learned potential, which relaxes the crystal itself, and its effect from the ground state's method. Anharmonicity, spin–orbit coupling and excitons are omitted. PBE's zero-point shifts mostly lie within 25% of measured ones (Miglio and others, 2020), and slopes are usually too gentle. A run that names no functional takes r²SCAN where the tool allows that for the crystal, and otherwise PBEsol. In our tests on 15 crystals, r²SCAN's zero-point shifts were 40% over measured ones at the median. PBEsol's shifts are ABINIT's or Quantum ESPRESSO 7.5's, with our own pseudopotentials. r²SCAN's are VASP's, from displaced supercells. Our scripts join the sums and work out α, the expansion, supercells' force constants and, outside ABINIT, the longest waves."}, "caution": "Some of these results are doubtful; see the notes after them.", "values": {"zero-point_shift_of_the_gap_with_r²SCAN's_phonons_in_meV": -129, "shift_of_the_gap_at_300_K_from_the_static_crystal's_with_r²SCAN's_phonons_in_meV": -364, "change_of_the_gap_with_temperature_near_300_K_with_r²SCAN's_phonons_in_meV/K": -0.998, "change_of_the_gap_with_temperature_near_300_K_at_a_fixed_lattice_with_r²SCAN's_phonons_in_meV/K": -0.933, "zero-point_shift_of_the_gap_at_a_fixed_lattice_with_r²SCAN's_phonons_in_meV": -118, "shift_of_the_gap_at_300_K_at_a_fixed_lattice_with_r²SCAN's_phonons_in_meV": -341, "band_gap_at_300_K_with_r²SCAN's_phonons_in_eV": 1.77, "Fröhlich_coupling_α_of_the_more_strongly_coupled_carrier_with_r²SCAN's_phonons": 3.5}, "structure": {"cell": {"a": 7.592, "b": 6.676, "c": 13.044, "beta": 106.78}, "sites": [["Ga", "2a", 0, 0.0614, 0], ["Ga", "2a", 0.2489, 0.4238, 0.5076], ["Ga", "2a", 0.3726, 0.2476, 0.2429], ["Ga", "2a", 0.5031, 0.073, 0.0028], ["Sn", "2a", 0.847, 0.3685, 0.1936], ["Se", "2a", 0.0909, 0.0583, 0.194], ["Se", "2a", 0.2115, 0.2444, 0.9232], ["Se", "2a", 0.3727, 0.413, 0.695], ["Se", "2a", 0.487, 0.2683, 0.4393], ["Se", "2a", 0.6096, 0.0537, 0.1965], ["Se", "2a", 0.7293, 0.2676, 0.9535], ["Se", "2a", 0.9539, 0.2745, 0.4344]], "relaxed_in": "r²SCAN+rVV10", "starting_structure": "a measured one from the Crystallography Open Database"}, "notes_on_the_results": {"notes": ["The gap with temperature, by the non-adiabatic theory of Allen, Heine and Cardona in VASP, with r²SCAN's electrons and harmonic phonons in the ground state's own cell. Relaxed again in this calculation, the atoms move by up to 0.01 Å. Between the ground state's band edges this calculation has a gap of 2.13 eV.", "At a fixed lattice, zero-point motion moves the valence edge (at the zone-boundary point k = (0.5, 0, 0)) by +65 meV and the conduction edge (at Γ) by −53, and so the gap by −118. At 300 K these are +195, −146 and −341 meV.", "For comparison, the long-range field of polar phonons alone would bind a hole by 50 meV (α = 3.5, with ⟨√m⟩² = 1.8 electron masses), and an electron by 21 meV (α = 1.5, with ⟨√m⟩² = 0.33 electron masses). That is Fröhlich's αħω, with ε∞ = 6.8, ε₀ = 14.6 and a mean polar phonon of 15 meV. The Born charges and ε∞ are by perturbation theory in our DFT code, with r²SCAN.", "The phonons' mean energy is 19 meV. The atoms' root mean square displacements along one axis at 0 and 300 K are, in pm: Ga 4.5 and 11.3; Se 4.6 and 12.5; Sn 4.9 and 15.4.", "The thermal expansion is by the quasi-harmonic approximation to first order, in the learned potential PET-OMAD, on a structure that the potential relaxed and DFT didn't. Put on the ground state's own cell, it changes the volume by +0.37% at 0 K and +1.07% at 300 K, by which temperature it has changed a by +0.31%, b by +0.28% and c by +0.38%. In r²SCAN+rVV10 that moves the gap by −10 and −23 meV, with a slope of −0.065 meV/K near 300 K. A second learned potential, PET-MAD, gives its own expansion, likewise of a structure that it relaxed, by which the gap in r²SCAN+rVV10 moves by −11 and −22 meV, with a slope of −0.067 meV/K. Such potentials' expansions are typically 10 to 20% off measurement, and they often err on which axis expands more.", "In all, the gap lies −129 meV from the static crystal's at 0 K, and −364 meV at 300 K. Near 300 K it changes by −0.998 meV/K: −0.933 by vibrations and −0.065 by expansion. With r²SCAN+rVV10's static gap of 2.14 eV, that leaves 1.77 eV at 300 K.", "The phonons were calculated in one supercell, of 96 atoms and with one wave vector for its electrons, and interpolated to a mesh of 12×12×6, with a correction for longer polar waves. Halving that mesh moves the shifts at 0 and 300 K by 20 and 4 meV, and the slope by 0.07 meV/K. The sum's broadening, of 20 meV, makes the polar phonons' part of the slope a tenth or two too steep. The interpolation has the atoms' dipoles but not their quadrupoles, which overstates the piezoelectric coupling to sound, and can steepen the gap's fall by a few hundredths of a meV/K.", "In a first supercell, of 48 atoms, a phonon branch came out imaginary or nearly so between the calculated wave vectors, so the run was repeated in one of 96 atoms, whose result this is. The first supercell's shifts at a fixed lattice, at 0 and 300 K, were −121 and −575 meV, with a slope of −1.713 meV/K."], "on_the_method": {"caveats": ["In a first supercell, of 48 atoms, a phonon branch came out imaginary or nearly so between the calculated wave vectors, so the run was repeated in one of 96 atoms, whose result this is.", "A second learned potential, PET-MAD, gives its own expansion, likewise of a structure that it relaxed, by which the gap in r²SCAN+rVV10 moves by −11 and −22 meV, with a slope of −0.067 meV/K. Such potentials' expansions are typically 10 to 20% off measurement, and they often err on which axis expands more."]}}, "run_times": {"this_calculation": ["Our DFT code, r²SCAN single point (24 atoms, 24 k-points): 30 s on 4 vCPUs (AMD EPYC).", "Our DFT code, r²SCAN DFPT permittivity and Born charges with their ground state (24 atoms, 24 k-points, further k-points of its own for the field's response): 4.6 min on 16 vCPUs (AMD EPYC).", "The learned potential PET-OMAD, relaxation, and quasi-harmonic phonons in supercells (24-atom unit cell): 3.2 min on 16 vCPUs (AMD EPYC).", "Our DFT code, r²SCAN+rVV10 single point, 7 runs (24 atoms, 72 k-points): 22 to 81 s each on 16 vCPUs, summing to 5.7 min.", "Our DFT code, r²SCAN+rVV10 single point with band energies, 10 runs (24 atoms, 18 k-points): from 16 s (bands at 17 k-points) to 70 s (bands at 38 k-points) on 16 vCPUs, summing to 5.9 min.", "The learned potential PET-MAD, relaxation, and quasi-harmonic phonons in supercells (24-atom unit cell): 3.7 min on 16 vCPUs (AMD EPYC)."]}}